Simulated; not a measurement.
{"material": "amorphous Si₀.₈Zn₀.₂O₁.₈ on 4H-SiC", "family": "amorphous insulators on GaN and silicon carbide", "design": {"channel": "4H-SiC", "host": "Si", "guest": "Zn", "share": 0.2, "nitrogen": 0}, "what": "one periodic stack of amorphous Si₀.₈Zn₀.₂O₁.₈ and 4H-SiC(0001), with two interfaces", "formula": "Zn8C120H24O84Si152", "method": "Quenched from the melt with the learned potential PET-MAD, and partly relaxed in r²SCAN with the channel's inner planes held. The barriers use this stack's line-up, HSE06 edges for the channel, and dielectric-dependent PBE0 edges for the vibrating glass. The channel is two mirrored halves, whose backs are capped with hydrogen and face each other across a gap.", "check_against_measurements": {"summary": "Barriers for holes were compared with 18 photoemission values from three groups, mostly of simple oxides on GaN. A change of insulator within one group's values was 0.63 eV off, against 1.03 eV for predicting no change, but among the metal oxides alone it was hardly better than predicting no change. Barriers for electrons failed the same check (1.6 eV off, no better than no change), and oxynitrides, the interface's own dipole and the other properties are unchecked.", "properties": {"barrier for holes": {"bar": "missed, with an error in a change of 0.63 eV, where 0.5 was allowed and predicting no change gives 1.03", "least_change_taken_as_resolved": "0.65 eV"}}, "failed": {"barrier for electrons": "an error in a change of 1.63 eV, against a bar of 0.50 and 1.60 for predicting no change"}}, "known_limit": "Against 12 measured cases on GaN and SiC, ten of this method's conduction edges were within about 0.8 eV, as often high as low. MgO's was about 3 eV too low, and that of an oxide of Al and Ti 1.5 eV too high. So a change in the barrier for electrons between insulators was no better than predicting none.", "caveats": ["By our own rule, a cell is partly crystallised if its cations' strongest Bragg peak is over half a perfect crystal's. Glassy ones have 0.15 to 0.4 of it, and some lie between.", "The hybrid's gaps of these glasses can miss those of real films by about 2 eV either way. Silica's is 9.9 eV against a measured 8.9 (Afanas'ev and Stesmans, 2000), and MgO's barriers on GaN are 2.3 eV for holes and 0.1 for electrons, against a measured 1.2 and 2.8 (Supardan and colleagues, 2019)."], "against_photoemission": "This very pair wasn't compared. In the check's SiO₂ on 4H-SiC, the insulator's conduction edge over the channel's valence edge is 0.13 eV above one group's measured value, and the barrier for holes is 0.88 eV above one group's measured value. This design may miss by another amount.", "quench_ps": 13.8, "partly_crystallised": false, "strongest_bragg_peak_of_the_cations": 0.174, "barriers_ev": {"electrons": 1.731, "holes": 3.411}, "r2scan_gap_at_one_k_point_ev": 3.015, "largest_force_left_ev_angstrom": 0.092, "structure_from_learned_potential": {"lattice_angstrom": [[9.228, 5.328, 0.0], [-9.228, 5.328, 0.0], [0.0, 0.0, 45.468]], "sites_fractional": [["Si", 0.995, 0.5035, 0.6043], ["Si", 0.1609, 0.8368, 0.6034], ["Si", 0.9977, 0.0015, 0.6023], ["Si", 0.1661, 0.3383, 0.604], ["Si", 0.3307, 0.6716, 0.6026], ["Si", 0.3271, 0.1637, 0.604], ["Si", 0.5013, 0.5022, 0.6015], ["Si", 0.6649, 0.8303, 0.6009], ["Si", 0.4992, 0.9949, 0.6012], ["Si", 0.6607, 0.3249, 0.6044], ["Si", 0.83, 0.6667, 0.6016], ["Si", 0.827, 0.1657, 0.6041], ["C", 0.1619, 0.6687, 0.5898], ["C", 0.3315, 0.9994, 0.5894], ["C", 0.1649, 0.1701, 0.5892], ["C", 0.3323, 0.5033, 0.5897], ["C", 0.4984, 0.8303, 0.5874], ["C", 0.4961, 0.33, 0.5905], ["C", 0.6659, 0.666, 0.5866], ["C", 0.8313, 0.0018, 0.5896], ["C", 0.6634, 0.1641, 0.5884], ["C", 0.8269, 0.4964, 0.5898], ["C", 0.9963, 0.8338, 0.5882], ["C", 0.9965, 0.3349, 0.5908], ["Si", 0.1655, 0.6671, 0.5478], ["Si", 0.3328, 0.9999, 0.5476], ["Si", 0.1666, 0.1677, 0.5477], ["Si", 0.3331, 0.5007, 0.5477], ["Si", 0.4996, 0.8324, 0.5466], ["Si", 0.4993, 0.3322, 0.548], ["Si", 0.6667, 0.6666, 0.5463], ["Si", 0.8332, 0.0007, 0.5476], ["Si", 0.6663, 0.1664, 0.5473], ["Si", 0.8319, 0.4989, 0.5478], ["Si", 0.9994, 0.8333, 0.5471], ["Si", 0.9993, 0.3336, 0.5482], ["C", 0.1667, 0.5, 0.5336], ["C", 0.3333, 0.8333, 0.5336], ["C", 0.1667, 1.0, 0.5336], ["C", 0.3333, 0.3333, 0.5336], ["C", 0.5, 0.6667, 0.5336], ["C", 0.5, 0.1667, 0.5336], ["C", 0.6667, 0.5, 0.5336], ["C", 0.8333, 0.8333, 0.5336], ["C", 0.6667, 1.0, 0.5336], ["C", 0.8333, 0.3333, 0.5336], ["C", 0.0, 0.6667, 0.5336], ["C", 0.0, 0.1667, 0.5336], ["Si", 0.1667, 0.5, 0.492], ["Si", 0.3333, 0.8333, 0.492], ["Si", 0.1667, 1.0, 0.492], ["Si", 0.3333, 0.3333, 0.492], ["Si", 0.5, 0.6667, 0.492], ["Si", 0.5, 0.1667, 0.492], ["Si", 0.6667, 0.5, 0.492], ["Si", 0.8333, 0.8333, 0.492], ["Si", 0.6667, 1.0, 0.492], ["Si", 0.8333, 0.3333, 0.492], ["Si", 0.0, 0.6667, 0.492], ["Si", 0.0, 0.1667, 0.492], ["C", 0.1667, 0.6667, 0.4781], ["C", 0.3333, 0.0, 0.4781], ["C", 0.1667, 0.1667, 0.4781], ["C", 0.3333, 0.5, 0.4781], ["C", 0.5, 0.8333, 0.4781], ["C", 0.5, 0.3333, 0.4781], ["C", 0.6667, 0.6667, 0.4781], ["C", 0.8333, 0.0, 0.4781], ["C", 0.6667, 0.1667, 0.4781], ["C", 0.8333, 0.5, 0.4781], ["C", 0.0, 0.8333, 0.4781], ["C", 0.0, 0.3333, 0.4781], ["Si", 0.1667, 0.6667, 0.4366], ["Si", 0.3333, 0.0, 0.4366], ["Si", 0.1667, 0.1667, 0.4366], ["Si", 0.3333, 0.5, 0.4366], ["Si", 0.5, 0.8333, 0.4366], ["Si", 0.5, 0.3333, 0.4366], ["Si", 0.6667, 0.6667, 0.4366], ["Si", 0.8333, 0.0, 0.4366], ["Si", 0.6667, 0.1667, 0.4366], ["Si", 0.8333, 0.5, 0.4366], ["Si", 0.0, 0.8333, 0.4366], ["Si", 0.0, 0.3333, 0.4366], ["C", 1.0, 0.5, 0.4229], ["C", 0.1667, 0.8333, 0.4229], ["C", 0.0, 0.0, 0.4229], ["C", 0.1667, 0.3333, 0.4229], ["C", 0.3333, 0.6667, 0.4229], ["C", 0.3333, 0.1667, 0.4229], ["C", 0.5, 0.5, 0.4229], ["C", 0.6667, 0.8333, 0.4229], ["C", 0.5, 1.0, 0.4229], ["C", 0.6667, 0.3333, 0.4229], ["C", 0.8333, 0.6667, 0.4229], ["C", 0.8333, 0.1667, 0.4229], ["Si", 1.0, 0.5, 0.3812], ["Si", 0.1667, 0.8333, 0.3812], ["Si", 0.0, 0.0, 0.3812], ["Si", 0.1667, 0.3333, 0.3812], ["Si", 0.3333, 0.6667, 0.3812], ["Si", 0.3333, 0.1667, 0.3812], ["Si", 0.5, 0.5, 0.3812], ["Si", 0.6667, 0.8333, 0.3812], ["Si", 0.5, 1.0, 0.3812], ["Si", 0.6667, 0.3333, 0.3812], ["Si", 0.8333, 0.6667, 0.3812], ["Si", 0.8333, 0.1667, 0.3812], ["C", 0.1667, 0.6667, 0.3673], ["C", 0.3333, 0.0, 0.3673], ["C", 0.1667, 0.1667, 0.3673], ["C", 0.3333, 0.5, 0.3673], ["C", 0.5, 0.8333, 0.3673], ["C", 0.5, 0.3333, 0.3673], ["C", 0.6667, 0.6667, 0.3673], ["C", 0.8333, 0.0, 0.3673], ["C", 0.6667, 0.1667, 0.3673], ["C", 0.8333, 0.5, 0.3673], ["C", 0.0, 0.8333, 0.3673], ["C", 0.0, 0.3333, 0.3673], ["H", 0.1667, 0.6667, 0.3438], ["H", 0.3333, 0.0, 0.3438], ["H", 0.1667, 0.1667, 0.3438], ["H", 0.3333, 0.5, 0.3438], ["H", 0.5, 0.8333, 0.3438], ["H", 0.5, 0.3333, 0.3438], ["H", 0.6667, 0.6667, 0.3438], ["H", 0.8333, 0.0, 0.3438], ["H", 0.6667, 0.1667, 0.3438], ["H", 0.8333, 0.5, 0.3438], ["H", 0.0, 0.8333, 0.3438], ["H", 0.0, 0.3333, 0.3438], ["Si", 0.0088, 0.5117, 0.9984], ["Si", 0.1702, 0.8382, 0.0025], ["Si", 0.0044, 0.0086, 0.999], ["Si", 0.1721, 0.3372, 0.0], ["Si", 0.3359, 0.6732, 0.0004], ["Si", 0.333, 0.168, 0.0002], ["Si", 0.5095, 0.5032, 0.9977], ["Si", 0.6665, 0.8337, 0.9997], ["Si", 0.5011, 0.0049, 0.9992], ["Si", 0.6715, 0.3374, 0.0004], ["Si", 0.8362, 0.6692, 1.0], ["Si", 0.8314, 0.17, 0.0006], ["C", 0.1698, 0.671, 0.0154], ["C", 0.3354, 0.005, 0.0145], ["C", 0.1688, 0.1704, 0.0147], ["C", 0.3407, 0.5052, 0.0119], ["C", 0.5029, 0.838, 0.0137], ["C", 0.5015, 0.3349, 0.013], ["C", 0.6694, 0.6686, 0.0137], ["C", 0.835, 0.0026, 0.0128], ["C", 0.667, 0.1704, 0.0144], ["C", 0.8394, 0.5043, 0.0138], ["C", 0.0009, 0.8388, 0.0128], ["C", 0.0039, 0.3396, 0.012], ["Si", 0.1668, 0.6669, 0.056], ["Si", 0.3341, 0.0012, 0.0557], ["Si", 0.1669, 0.167, 0.0557], ["Si", 0.3353, 0.501, 0.0546], ["Si", 0.5005, 0.8342, 0.0551], ["Si", 0.5, 0.3336, 0.055], ["Si", 0.6666, 0.6665, 0.0552], ["Si", 0.8336, 0.0002, 0.055], ["Si", 0.6664, 0.1672, 0.0555], ["Si", 0.8349, 0.5007, 0.0552], ["Si", 0.9996, 0.8343, 0.0551], ["Si", 0.0007, 0.3349, 0.0547], ["C", 0.1667, 0.5, 0.0691], ["C", 0.3333, 0.8333, 0.0691], ["C", 0.1667, 1.0, 0.0691], ["C", 0.3333, 0.3333, 0.0691], ["C", 0.5, 0.6667, 0.0691], ["C", 0.5, 0.1667, 0.0691], ["C", 0.6667, 0.5, 0.0691], ["C", 0.8333, 0.8333, 0.0691], ["C", 0.6667, 1.0, 0.0691], ["C", 0.8333, 0.3333, 0.0691], ["C", 0.0, 0.6667, 0.0691], ["C", 0.0, 0.1667, 0.0691], ["Si", 0.1667, 0.5, 0.1108], ["Si", 0.3333, 0.8333, 0.1108], ["Si", 0.1667, 1.0, 0.1108], ["Si", 0.3333, 0.3333, 0.1108], ["Si", 0.5, 0.6667, 0.1108], ["Si", 0.5, 0.1667, 0.1108], ["Si", 0.6667, 0.5, 0.1108], ["Si", 0.8333, 0.8333, 0.1108], ["Si", 0.6667, 1.0, 0.1108], ["Si", 0.8333, 0.3333, 0.1108], ["Si", 0.0, 0.6667, 0.1108], ["Si", 0.0, 0.1667, 0.1108], ["C", 0.1667, 0.6667, 0.1246], ["C", 0.3333, 0.0, 0.1246], ["C", 0.1667, 0.1667, 0.1246], ["C", 0.3333, 0.5, 0.1246], ["C", 0.5, 0.8333, 0.1246], ["C", 0.5, 0.3333, 0.1246], ["C", 0.6667, 0.6667, 0.1246], ["C", 0.8333, 0.0, 0.1246], ["C", 0.6667, 0.1667, 0.1246], ["C", 0.8333, 0.5, 0.1246], ["C", 0.0, 0.8333, 0.1246], ["C", 0.0, 0.3333, 0.1246], ["Si", 0.1667, 0.6667, 0.1661], ["Si", 0.3333, 0.0, 0.1661], ["Si", 0.1667, 0.1667, 0.1661], ["Si", 0.3333, 0.5, 0.1661], ["Si", 0.5, 0.8333, 0.1661], ["Si", 0.5, 0.3333, 0.1661], ["Si", 0.6667, 0.6667, 0.1661], ["Si", 0.8333, 0.0, 0.1661], ["Si", 0.6667, 0.1667, 0.1661], ["Si", 0.8333, 0.5, 0.1661], ["Si", 0.0, 0.8333, 0.1661], ["Si", 0.0, 0.3333, 0.1661], ["C", 1.0, 0.5, 0.1799], ["C", 0.1667, 0.8333, 0.1799], ["C", 0.0, 0.0, 0.1799], ["C", 0.1667, 0.3333, 0.1799], ["C", 0.3333, 0.6667, 0.1799], ["C", 0.3333, 0.1667, 0.1799], ["C", 0.5, 0.5, 0.1799], ["C", 0.6667, 0.8333, 0.1799], ["C", 0.5, 1.0, 0.1799], ["C", 0.6667, 0.3333, 0.1799], ["C", 0.8333, 0.6667, 0.1799], ["C", 0.8333, 0.1667, 0.1799], ["Si", 1.0, 0.5, 0.2215], ["Si", 0.1667, 0.8333, 0.2215], ["Si", 0.0, 0.0, 0.2215], ["Si", 0.1667, 0.3333, 0.2215], ["Si", 0.3333, 0.6667, 0.2215], ["Si", 0.3333, 0.1667, 0.2215], ["Si", 0.5, 0.5, 0.2215], ["Si", 0.6667, 0.8333, 0.2215], ["Si", 0.5, 1.0, 0.2215], ["Si", 0.6667, 0.3333, 0.2215], ["Si", 0.8333, 0.6667, 0.2215], ["Si", 0.8333, 0.1667, 0.2215], ["C", 0.1667, 0.6667, 0.2354], ["C", 0.3333, 0.0, 0.2354], ["C", 0.1667, 0.1667, 0.2354], ["C", 0.3333, 0.5, 0.2354], ["C", 0.5, 0.8333, 0.2354], ["C", 0.5, 0.3333, 0.2354], ["C", 0.6667, 0.6667, 0.2354], ["C", 0.8333, 0.0, 0.2354], ["C", 0.6667, 0.1667, 0.2354], ["C", 0.8333, 0.5, 0.2354], ["C", 0.0, 0.8333, 0.2354], ["C", 0.0, 0.3333, 0.2354], ["H", 0.1667, 0.6667, 0.2589], ["H", 0.3333, 0.0, 0.2589], ["H", 0.1667, 0.1667, 0.2589], ["H", 0.3333, 0.5, 0.2589], ["H", 0.5, 0.8333, 0.2589], ["H", 0.5, 0.3333, 0.2589], ["H", 0.6667, 0.6667, 0.2589], ["H", 0.8333, 0.0, 0.2589], ["H", 0.6667, 0.1667, 0.2589], ["H", 0.8333, 0.5, 0.2589], ["H", 0.0, 0.8333, 0.2589], ["H", 0.0, 0.3333, 0.2589], ["Si", 0.7782, 0.4557, 0.8841], ["O", 0.916, 0.0214, 0.7194], ["O", 0.5369, 0.1667, 0.7763], ["O", 0.9464, 0.0454, 0.8916], ["O", 0.1819, 0.209, 0.7979], ["Zn", 0.5862, 0.2937, 0.8142], ["O", 0.1925, 0.8158, 0.839], ["Si", 0.5287, 0.9005, 0.8494], ["O", 0.2998, 0.1409, 0.6398], ["O", 0.1193, 0.2536, 0.692], ["Si", 0.0832, 0.1091, 0.7102], ["Si", 0.2263, 0.2891, 0.7656], ["O", 0.3413, 0.1022, 0.8229], ["O", 0.1762, 0.1491, 0.8562], ["O", 0.1499, 0.8591, 0.6391], ["O", 0.7224, 0.4983, 0.9141], ["Si", 0.9999, 0.6555, 0.7298], ["O", 0.329, 0.6966, 0.6384], ["O", 0.6366, 0.3074, 0.8704], ["O", 0.8404, 0.3424, 0.6826], ["O", 0.4282, 0.1641, 0.7092], ["O", 0.0388, 0.5497, 0.9621], ["O", 0.4912, 0.7869, 0.6843], ["O", 0.2036, 0.5356, 0.905], ["O", 0.6265, 0.6064, 0.836], ["O", 0.1956, 0.2093, 0.9143], ["O", 0.4916, 0.6352, 0.7312], ["Si", 0.1514, 0.0027, 0.6539], ["Si", 0.1741, 0.1798, 0.9491], ["Si", 0.4542, 0.5299, 0.8389], ["O", 0.8936, 0.6819, 0.7513], ["O", 0.1771, 0.8326, 0.9666], ["O", 0.65, 0.665, 0.6847], ["Si", 0.7882, 0.1605, 0.9311], ["O", 0.6393, 0.8588, 0.8366], ["O", 0.8658, 0.8304, 0.8593], ["Si", 0.5365, 0.5353, 0.7501], ["O", 0.8738, 0.7354, 0.808], ["O", 0.8102, 0.1662, 0.9658], ["Zn", 0.5387, 0.2701, 0.7414], ["O", 0.5092, 0.9731, 0.6365], ["Si", 0.4534, 0.0337, 0.7025], ["O", 0.6227, 0.4692, 0.7347], ["Si", 0.1965, 0.4023, 0.6743], ["O", 0.1565, 0.8007, 0.7308], ["Si", 0.7929, 0.6292, 0.7802], ["O", 0.0489, 0.8683, 0.9024], ["O", 0.8061, 0.2398, 0.7603], ["Zn", 0.6116, 0.805, 0.7965], ["Si", 0.0412, 0.4, 0.8972], ["O", 0.6604, 0.978, 0.7746], ["Si", 0.2684, 0.2044, 0.8267], ["O", 0.2442, 0.7803, 0.9188], ["Si", 0.1877, 0.6986, 0.9498], ["O", 0.1748, 0.3591, 0.6395], ["O", 0.4949, 0.7205, 0.9161], ["Si", 0.3698, 0.638, 0.892], ["O", 0.6159, 0.0977, 0.6869], ["O", 0.4968, 0.0121, 0.9643], ["O", 0.5434, 0.5017, 0.9615], ["O", 0.6814, 0.2113, 0.9167], ["Si", 0.9113, 0.8783, 0.8931], ["O", 0.0174, 0.5256, 0.745], ["O", 0.3638, 0.4975, 0.6835], ["O", 0.6821, 0.3605, 0.9646], ["Si", 0.9775, 0.4988, 0.6752], ["Si", 0.3043, 0.9371, 0.8158], ["O", 0.7248, 0.214, 0.8146], ["Si", 0.6564, 0.8288, 0.9289], ["O", 0.9867, 0.5229, 0.6397], ["O", 0.6662, 0.8091, 0.6365], ["O", 0.5294, 0.5228, 0.6368], ["O", 0.5962, 0.0407, 0.87], ["O", 0.2888, 0.6878, 0.7616], ["Si", 0.5686, 0.1519, 0.889], ["O", 0.3848, 0.7614, 0.8674], ["O", 0.9549, 0.2765, 0.9217], ["Zn", 0.2003, 0.8613, 0.8829], ["O", 0.4028, 0.5282, 0.8727], ["Si", 0.4959, 0.6465, 0.6958], ["O", 0.1814, 0.1678, 0.7406], ["O", 0.7124, 0.9947, 0.9208], ["O", 0.3996, 0.0728, 0.8978], ["O", 0.3085, 0.1589, 0.9631], ["Zn", 0.8254, 0.0918, 0.7417], ["Si", 0.142, 0.5313, 0.7664], ["Zn", 0.2397, 0.6541, 0.8274], ["O", 0.4516, 0.9295, 0.8207], ["O", 0.7693, 0.7882, 0.9141], ["O", 0.3993, 0.4011, 0.7668], ["O", 0.0835, 0.5244, 0.8001], ["Si", 0.4168, 0.8386, 0.6596], ["O", 0.439, 0.9437, 0.7334], ["Si", 0.7196, 0.2154, 0.6623], ["O", 0.3173, 0.6792, 0.9649], ["Zn", 0.3563, 0.9942, 0.9372], ["O", 0.183, 0.3229, 0.9643], ["O", 0.1526, 0.3881, 0.7598], ["Zn", 0.8788, 0.3914, 0.7952], ["Si", 0.2936, 0.8393, 0.7516], ["O", 0.3411, 0.9088, 0.6796], ["O", 0.2613, 0.9009, 0.7818], ["O", 0.0127, 0.0042, 0.6381], ["Si", 0.6702, 0.1332, 0.7822], ["O", 0.8246, 0.6501, 0.964], ["O", 0.6496, 0.6542, 0.7752], ["Si", 0.1005, 0.1805, 0.8839], ["O", 0.6538, 0.293, 0.6401], ["O", 0.8075, 0.1631, 0.64], ["Si", 0.7993, 0.6878, 0.8405], ["O", 0.4152, 0.3616, 0.8305], ["O", 0.9302, 0.4545, 0.888], ["Si", 0.6923, 0.5039, 0.9489], ["O", 0.1287, 0.0132, 0.6887], ["O", 0.6571, 0.8173, 0.9643], ["O", 0.027, 0.0381, 0.9627], ["O", 0.7416, 0.4671, 0.7921], ["O", 0.8275, 0.5714, 0.8577], ["O", 0.3828, 0.5964, 0.8171], ["O", 0.9584, 0.6143, 0.6955], ["Si", 0.671, 0.6681, 0.65], ["O", 0.0803, 0.3146, 0.8724], ["O", 0.1254, 0.5002, 0.6837], ["O", 0.8154, 0.6706, 0.6378]]}, "structure_after_r2scan": {"lattice_angstrom": [[9.228, 5.328, 0.0], [-9.228, 5.328, 0.0], [0.0, 0.0, 45.468]], "sites_fractional": [["Si", 0.9952, 0.5013, 0.6042], ["Si", 0.1613, 0.8343, 0.6031], ["Si", 0.9977, 0.9991, 0.6024], ["Si", 0.1658, 0.3348, 0.604], ["Si", 0.3301, 0.6686, 0.6024], ["Si", 0.3271, 0.1616, 0.6038], ["Si", 0.5003, 0.4998, 0.6014], ["Si", 0.6645, 0.8283, 0.601], ["Si", 0.4984, 0.9918, 0.6016], ["Si", 0.6603, 0.3227, 0.6043], ["Si", 0.8299, 0.6645, 0.6015], ["Si", 0.8269, 0.1636, 0.6039], ["C", 0.1618, 0.6664, 0.5898], ["C", 0.3321, 0.9976, 0.5894], ["C", 0.1645, 0.1677, 0.5892], ["C", 0.3315, 0.5006, 0.5897], ["C", 0.4981, 0.8282, 0.5876], ["C", 0.4959, 0.3284, 0.5905], ["C", 0.6655, 0.6642, 0.5867], ["C", 0.8311, 0.9997, 0.5898], ["C", 0.6626, 0.1616, 0.5885], ["C", 0.8271, 0.4946, 0.59], ["C", 0.9962, 0.8316, 0.5883], ["C", 0.9968, 0.3329, 0.591], ["Si", 0.1655, 0.6667, 0.5478], ["Si", 0.3331, 0.9996, 0.5477], ["Si", 0.1665, 0.1672, 0.5477], ["Si", 0.333, 0.5003, 0.5477], ["Si", 0.4996, 0.8321, 0.5468], ["Si", 0.4992, 0.3318, 0.548], ["Si", 0.6666, 0.6663, 0.5464], ["Si", 0.8332, 0.0003, 0.5477], ["Si", 0.666, 0.1659, 0.5474], ["Si", 0.8319, 0.4985, 0.5479], ["Si", 0.9993, 0.8329, 0.5472], ["Si", 0.9993, 0.3332, 0.5483], ["C", 0.1667, 0.5, 0.5336], ["C", 0.3333, 0.8333, 0.5336], ["C", 0.1667, 1.0, 0.5336], ["C", 0.3333, 0.3333, 0.5336], ["C", 0.5, 0.6667, 0.5336], ["C", 0.5, 0.1667, 0.5336], ["C", 0.6667, 0.5, 0.5336], ["C", 0.8333, 0.8333, 0.5336], ["C", 0.6667, 1.0, 0.5336], ["C", 0.8333, 0.3333, 0.5336], ["C", 0.0, 0.6667, 0.5336], ["C", 0.0, 0.1667, 0.5336], ["Si", 0.1667, 0.5, 0.492], ["Si", 0.3333, 0.8333, 0.492], ["Si", 0.1667, 1.0, 0.492], ["Si", 0.3333, 0.3333, 0.492], ["Si", 0.5, 0.6667, 0.492], ["Si", 0.5, 0.1667, 0.492], ["Si", 0.6667, 0.5, 0.492], ["Si", 0.8333, 0.8333, 0.492], ["Si", 0.6667, 1.0, 0.492], ["Si", 0.8333, 0.3333, 0.492], ["Si", 0.0, 0.6667, 0.492], ["Si", 0.0, 0.1667, 0.492], ["C", 0.1667, 0.6667, 0.4781], ["C", 0.3333, 0.0, 0.4781], ["C", 0.1667, 0.1667, 0.4781], ["C", 0.3333, 0.5, 0.4781], ["C", 0.5, 0.8333, 0.4781], ["C", 0.5, 0.3333, 0.4781], ["C", 0.6667, 0.6667, 0.4781], ["C", 0.8333, 0.0, 0.4781], ["C", 0.6667, 0.1667, 0.4781], ["C", 0.8333, 0.5, 0.4781], ["C", 0.0, 0.8333, 0.4781], ["C", 0.0, 0.3333, 0.4781], ["Si", 0.1667, 0.6667, 0.4366], ["Si", 0.3333, 0.0, 0.4366], ["Si", 0.1667, 0.1667, 0.4366], ["Si", 0.3333, 0.5, 0.4366], ["Si", 0.5, 0.8333, 0.4366], ["Si", 0.5, 0.3333, 0.4366], ["Si", 0.6667, 0.6667, 0.4366], ["Si", 0.8333, 0.0, 0.4366], ["Si", 0.6667, 0.1667, 0.4366], ["Si", 0.8333, 0.5, 0.4366], ["Si", 0.0, 0.8333, 0.4366], ["Si", 0.0, 0.3333, 0.4366], ["C", 1.0, 0.5, 0.4229], ["C", 0.1667, 0.8333, 0.4229], ["C", 0.0, 0.0, 0.4229], ["C", 0.1667, 0.3333, 0.4229], ["C", 0.3333, 0.6667, 0.4229], ["C", 0.3333, 0.1667, 0.4229], ["C", 0.5, 0.5, 0.4229], ["C", 0.6667, 0.8333, 0.4229], ["C", 0.5, 1.0, 0.4229], ["C", 0.6667, 0.3333, 0.4229], ["C", 0.8333, 0.6667, 0.4229], ["C", 0.8333, 0.1667, 0.4229], ["Si", 1.0, 0.5, 0.3812], ["Si", 0.1667, 0.8333, 0.3812], ["Si", 0.0, 0.0, 0.3812], ["Si", 0.1667, 0.3333, 0.3812], ["Si", 0.3333, 0.6667, 0.3812], ["Si", 0.3333, 0.1667, 0.3812], ["Si", 0.5, 0.5, 0.3812], ["Si", 0.6667, 0.8333, 0.3812], ["Si", 0.5, 1.0, 0.3812], ["Si", 0.6667, 0.3333, 0.3812], ["Si", 0.8333, 0.6667, 0.3812], ["Si", 0.8333, 0.1667, 0.3812], ["C", 0.1667, 0.6667, 0.3673], ["C", 0.3333, 0.0, 0.3673], ["C", 0.1667, 0.1667, 0.3673], ["C", 0.3333, 0.5, 0.3673], ["C", 0.5, 0.8333, 0.3673], ["C", 0.5, 0.3333, 0.3673], ["C", 0.6667, 0.6667, 0.3673], ["C", 0.8333, 0.0, 0.3673], ["C", 0.6667, 0.1667, 0.3673], ["C", 0.8333, 0.5, 0.3673], ["C", 0.0, 0.8333, 0.3673], ["C", 0.0, 0.3333, 0.3673], ["H", 0.1667, 0.6667, 0.3438], ["H", 0.3333, 0.0, 0.3438], ["H", 0.1667, 0.1667, 0.3438], ["H", 0.3333, 0.5, 0.3438], ["H", 0.5, 0.8333, 0.3438], ["H", 0.5, 0.3333, 0.3438], ["H", 0.6667, 0.6667, 0.3438], ["H", 0.8333, 0.0, 0.3438], ["H", 0.6667, 0.1667, 0.3438], ["H", 0.8333, 0.5, 0.3438], ["H", 0.0, 0.8333, 0.3438], ["H", 0.0, 0.3333, 0.3438], ["Si", 0.0077, 0.5087, 0.9987], ["Si", 0.1701, 0.8363, 0.0022], ["Si", 0.0038, 0.0064, 0.9992], ["Si", 0.1718, 0.3353, 0.9999], ["Si", 0.3356, 0.6709, 0.0005], ["Si", 0.3329, 0.166, 0.0004], ["Si", 0.5092, 0.5013, 0.9978], ["Si", 0.6666, 0.8315, 0.9999], ["Si", 0.5014, 0.0029, 0.9991], ["Si", 0.6711, 0.3349, 0.0007], ["Si", 0.8356, 0.6666, 1.0], ["Si", 0.8311, 0.1675, 0.0008], ["C", 0.1695, 0.6693, 0.0153], ["C", 0.3352, 0.0029, 0.0143], ["C", 0.1688, 0.1688, 0.0147], ["C", 0.3401, 0.5033, 0.0118], ["C", 0.5029, 0.8359, 0.0135], ["C", 0.5011, 0.333, 0.0131], ["C", 0.6695, 0.667, 0.0137], ["C", 0.8347, 0.0007, 0.0129], ["C", 0.6672, 0.1685, 0.0145], ["C", 0.8389, 0.5023, 0.0139], ["C", 0.0009, 0.8367, 0.0126], ["C", 0.0035, 0.3371, 0.0119], ["Si", 0.1668, 0.6667, 0.0559], ["Si", 0.334, 0.0008, 0.0556], ["Si", 0.1669, 0.1667, 0.0556], ["Si", 0.3354, 0.5007, 0.0546], ["Si", 0.5004, 0.8339, 0.0551], ["Si", 0.4997, 0.3331, 0.055], ["Si", 0.6666, 0.6661, 0.0551], ["Si", 0.8335, 0.9997, 0.055], ["Si", 0.6662, 0.1668, 0.0555], ["Si", 0.8349, 0.5003, 0.0553], ["Si", 0.9995, 0.8339, 0.055], ["Si", 0.0006, 0.3345, 0.0547], ["C", 0.1667, 0.5, 0.0691], ["C", 0.3333, 0.8333, 0.0691], ["C", 0.1667, 1.0, 0.0691], ["C", 0.3333, 0.3333, 0.0691], ["C", 0.5, 0.6667, 0.0691], ["C", 0.5, 0.1667, 0.0691], ["C", 0.6667, 0.5, 0.0691], ["C", 0.8333, 0.8333, 0.0691], ["C", 0.6667, 1.0, 0.0691], ["C", 0.8333, 0.3333, 0.0691], ["C", 0.0, 0.6667, 0.0691], ["C", 0.0, 0.1667, 0.0691], ["Si", 0.1667, 0.5, 0.1108], ["Si", 0.3333, 0.8333, 0.1108], ["Si", 0.1667, 1.0, 0.1108], ["Si", 0.3333, 0.3333, 0.1108], ["Si", 0.5, 0.6667, 0.1108], ["Si", 0.5, 0.1667, 0.1108], ["Si", 0.6667, 0.5, 0.1108], ["Si", 0.8333, 0.8333, 0.1108], ["Si", 0.6667, 1.0, 0.1108], ["Si", 0.8333, 0.3333, 0.1108], ["Si", 0.0, 0.6667, 0.1108], ["Si", 0.0, 0.1667, 0.1108], ["C", 0.1667, 0.6667, 0.1246], ["C", 0.3333, 0.0, 0.1246], ["C", 0.1667, 0.1667, 0.1246], ["C", 0.3333, 0.5, 0.1246], ["C", 0.5, 0.8333, 0.1246], ["C", 0.5, 0.3333, 0.1246], ["C", 0.6667, 0.6667, 0.1246], ["C", 0.8333, 0.0, 0.1246], ["C", 0.6667, 0.1667, 0.1246], ["C", 0.8333, 0.5, 0.1246], ["C", 0.0, 0.8333, 0.1246], ["C", 0.0, 0.3333, 0.1246], ["Si", 0.1667, 0.6667, 0.1661], ["Si", 0.3333, 0.0, 0.1661], ["Si", 0.1667, 0.1667, 0.1661], ["Si", 0.3333, 0.5, 0.1661], ["Si", 0.5, 0.8333, 0.1661], ["Si", 0.5, 0.3333, 0.1661], ["Si", 0.6667, 0.6667, 0.1661], ["Si", 0.8333, 0.0, 0.1661], ["Si", 0.6667, 0.1667, 0.1661], ["Si", 0.8333, 0.5, 0.1661], ["Si", 0.0, 0.8333, 0.1661], ["Si", 0.0, 0.3333, 0.1661], ["C", 1.0, 0.5, 0.1799], ["C", 0.1667, 0.8333, 0.1799], ["C", 0.0, 0.0, 0.1799], ["C", 0.1667, 0.3333, 0.1799], ["C", 0.3333, 0.6667, 0.1799], ["C", 0.3333, 0.1667, 0.1799], ["C", 0.5, 0.5, 0.1799], ["C", 0.6667, 0.8333, 0.1799], ["C", 0.5, 1.0, 0.1799], ["C", 0.6667, 0.3333, 0.1799], ["C", 0.8333, 0.6667, 0.1799], ["C", 0.8333, 0.1667, 0.1799], ["Si", 1.0, 0.5, 0.2215], ["Si", 0.1667, 0.8333, 0.2215], ["Si", 0.0, 0.0, 0.2215], ["Si", 0.1667, 0.3333, 0.2215], ["Si", 0.3333, 0.6667, 0.2215], ["Si", 0.3333, 0.1667, 0.2215], ["Si", 0.5, 0.5, 0.2215], ["Si", 0.6667, 0.8333, 0.2215], ["Si", 0.5, 1.0, 0.2215], ["Si", 0.6667, 0.3333, 0.2215], ["Si", 0.8333, 0.6667, 0.2215], ["Si", 0.8333, 0.1667, 0.2215], ["C", 0.1667, 0.6667, 0.2354], ["C", 0.3333, 0.0, 0.2354], ["C", 0.1667, 0.1667, 0.2354], ["C", 0.3333, 0.5, 0.2354], ["C", 0.5, 0.8333, 0.2354], ["C", 0.5, 0.3333, 0.2354], ["C", 0.6667, 0.6667, 0.2354], ["C", 0.8333, 0.0, 0.2354], ["C", 0.6667, 0.1667, 0.2354], ["C", 0.8333, 0.5, 0.2354], ["C", 0.0, 0.8333, 0.2354], ["C", 0.0, 0.3333, 0.2354], ["H", 0.1667, 0.6667, 0.2589], ["H", 0.3333, 0.0, 0.2589], ["H", 0.1667, 0.1667, 0.2589], ["H", 0.3333, 0.5, 0.2589], ["H", 0.5, 0.8333, 0.2589], ["H", 0.5, 0.3333, 0.2589], ["H", 0.6667, 0.6667, 0.2589], ["H", 0.8333, 0.0, 0.2589], ["H", 0.6667, 0.1667, 0.2589], ["H", 0.8333, 0.5, 0.2589], ["H", 0.0, 0.8333, 0.2589], ["H", 0.0, 0.3333, 0.2589], ["Si", 0.7786, 0.4435, 0.885], ["O", 0.9203, 0.0004, 0.7208], ["O", 0.5537, 0.1552, 0.7782], ["O", 0.946, 0.0359, 0.8906], ["O", 0.191, 0.1965, 0.7978], ["Zn", 0.6043, 0.2803, 0.817], ["O", 0.1974, 0.8098, 0.8398], ["Si", 0.5308, 0.888, 0.8507], ["O", 0.3002, 0.1378, 0.6397], ["O", 0.1106, 0.2382, 0.6921], ["Si", 0.0849, 0.0968, 0.7103], ["Si", 0.2365, 0.2786, 0.7657], ["O", 0.3523, 0.0958, 0.8241], ["O", 0.1787, 0.1395, 0.8562], ["O", 0.1525, 0.8557, 0.639], ["O", 0.7205, 0.489, 0.9142], ["Si", 0.0091, 0.6449, 0.7308], ["O", 0.3277, 0.6905, 0.6384], ["O", 0.6366, 0.2961, 0.8704], ["O", 0.8383, 0.3387, 0.6825], ["O", 0.4287, 0.1524, 0.712], ["O", 0.0373, 0.5454, 0.9623], ["O", 0.4836, 0.7697, 0.6849], ["O", 0.2058, 0.522, 0.9053], ["O", 0.6336, 0.5969, 0.8366], ["O", 0.194, 0.2011, 0.9142], ["O", 0.4966, 0.6181, 0.7317], ["Si", 0.1528, 0.9983, 0.6535], ["Si", 0.1732, 0.1759, 0.9493], ["Si", 0.4617, 0.5219, 0.8397], ["O", 0.9024, 0.6686, 0.7526], ["O", 0.1784, 0.83, 0.9661], ["O", 0.6484, 0.6555, 0.6847], ["Si", 0.7883, 0.152, 0.9314], ["O", 0.6442, 0.8481, 0.8393], ["O", 0.875, 0.8185, 0.8598], ["Si", 0.5466, 0.5208, 0.7501], ["O", 0.8804, 0.7203, 0.8088], ["O", 0.8091, 0.1608, 0.966], ["Zn", 0.5481, 0.2564, 0.7434], ["O", 0.5072, 0.9662, 0.637], ["Si", 0.4566, 0.0258, 0.7032], ["O", 0.6361, 0.4564, 0.7354], ["Si", 0.1936, 0.3879, 0.6745], ["O", 0.1648, 0.791, 0.732], ["Si", 0.799, 0.613, 0.7811], ["O", 0.0539, 0.866, 0.9037], ["O", 0.824, 0.219, 0.7633], ["Zn", 0.602, 0.7789, 0.7993], ["Si", 0.0426, 0.3886, 0.8976], ["O", 0.6666, 0.9581, 0.7773], ["Si", 0.2758, 0.1956, 0.8271], ["O", 0.2389, 0.766, 0.9183], ["Si", 0.1858, 0.6926, 0.9499], ["O", 0.1756, 0.3498, 0.6397], ["O", 0.4966, 0.7123, 0.9164], ["Si", 0.3713, 0.6264, 0.8927], ["O", 0.6163, 0.0933, 0.6867], ["O", 0.4968, 0.0091, 0.9642], ["O", 0.543, 0.4978, 0.9615], ["O", 0.6834, 0.2051, 0.9168], ["Si", 0.9143, 0.8706, 0.8935], ["O", 0.0289, 0.516, 0.746], ["O", 0.36, 0.4794, 0.685], ["O", 0.6813, 0.3556, 0.9648], ["Si", 0.9794, 0.4918, 0.6751], ["Si", 0.3114, 0.9296, 0.8166], ["O", 0.7396, 0.1999, 0.8169], ["Si", 0.658, 0.8217, 0.9292], ["O", 0.9883, 0.5188, 0.6399], ["O", 0.6648, 0.8058, 0.6369], ["O", 0.5274, 0.5201, 0.6368], ["O", 0.5907, 0.0285, 0.871], ["O", 0.3, 0.6826, 0.763], ["Si", 0.5665, 0.1418, 0.8899], ["O", 0.3835, 0.7474, 0.8677], ["O", 0.9556, 0.2641, 0.9218], ["Zn", 0.2009, 0.853, 0.8835], ["O", 0.4077, 0.5199, 0.8732], ["Si", 0.4931, 0.6311, 0.6963], ["O", 0.1856, 0.1595, 0.7402], ["O", 0.7129, 0.9871, 0.9207], ["O", 0.3983, 0.0654, 0.8989], ["O", 0.3076, 0.1547, 0.9631], ["Zn", 0.8285, 0.0589, 0.7456], ["Si", 0.1551, 0.5245, 0.7673], ["Zn", 0.248, 0.6478, 0.828], ["O", 0.4553, 0.9153, 0.8216], ["O", 0.7707, 0.7813, 0.9142], ["O", 0.4106, 0.3838, 0.7668], ["O", 0.0958, 0.5142, 0.8012], ["Si", 0.4166, 0.8299, 0.66], ["O", 0.448, 0.935, 0.7339], ["Si", 0.7186, 0.2119, 0.662], ["O", 0.3161, 0.6752, 0.9649], ["Zn", 0.3506, 0.9917, 0.9387], ["O", 0.1844, 0.3202, 0.9641], ["O", 0.1701, 0.3844, 0.7609], ["Zn", 0.8913, 0.377, 0.7957], ["Si", 0.3033, 0.8328, 0.7524], ["O", 0.3432, 0.9002, 0.6807], ["O", 0.2713, 0.8961, 0.7825], ["O", 0.0138, 0.0002, 0.6382], ["Si", 0.6834, 0.1174, 0.7847], ["O", 0.8234, 0.6448, 0.964], ["O", 0.6553, 0.6363, 0.7759], ["Si", 0.1013, 0.1706, 0.8836], ["O", 0.6521, 0.2893, 0.6401], ["O", 0.807, 0.1602, 0.6399], ["Si", 0.8063, 0.676, 0.8411], ["O", 0.4174, 0.3542, 0.8315], ["O", 0.9313, 0.4437, 0.889], ["Si", 0.691, 0.4984, 0.9492], ["O", 0.134, 0.0058, 0.6885], ["O", 0.6586, 0.8127, 0.9644], ["O", 0.026, 0.0354, 0.9628], ["O", 0.7529, 0.4522, 0.7934], ["O", 0.8299, 0.5569, 0.8582], ["O", 0.399, 0.5957, 0.8171], ["O", 0.9672, 0.608, 0.6965], ["Si", 0.6697, 0.6642, 0.6498], ["O", 0.0804, 0.3047, 0.8722], ["O", 0.1242, 0.4874, 0.6837], ["O", 0.8142, 0.6673, 0.6378]]}, "definitions": "The barrier for holes is the channel's valence edge less the insulator's, and that for electrons is the insulator's conduction edge less the channel's. By our own rule, the glass's valence edge passes over one filled level for every 20 anions, which in oxides usually puts it 0.2 to 0.7 eV under the highest, and with nitrogen can put it further. Its conduction edge passes over up to as many empty levels that are spread over fewer than ten atoms.", "run_times": ["r²SCAN and HSE06 on the channel's crystal (8 atoms): 8 s on 16 vCPUs (Intel Xeon).", "melt, quench and vibrations of the glass with PET-MAD, 6 runs (112 atoms): 1,899 to 2,480 s each on 4 vCPUs (AMD EPYC).", "r²SCAN relaxation of the glass in the DFT code, 6 runs (112 atoms): 128 to 332 s each on 16 vCPUs (AMD EPYC).", "levels of the glass in the DFT code, once with HSE06 and twice with dielectric-dependent PBE0, 6 runs (112 atoms): 210 to 525 s each on 16 vCPUs (AMD EPYC, Intel Xeon).", "melt and quench of the insulator on the channel with PET-MAD, 10 runs (292 atoms): 626 to 8,616 s each on 16 vCPUs (AMD EPYC, Intel Xeon).", "r²SCAN relaxation of the stack in the DFT code, 10 runs (388 atoms): 151 to 370 s each on 16 vCPUs (AMD EPYC, Intel Xeon)."]}